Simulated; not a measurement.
{"formula": "NiPd2Bi4", "space_group": "C2/m", "property": "relaxed structure and formation energy", "method": {"name": "r²SCAN", "program": "dft", "known_error": "On compounds other than oxides and halides in our tests, it missed measured formation enthalpies by 0.06 eV per atom and volumes by 1.6% on average. Its competing phases and elements may have used any of our builds. Put on one zero, their energies agreed within 0.13 meV per atom in nine of ten, but about one magnetic run in fifty ended in another state."}, "notes": ["A learned potential took the relaxation's first steps, and DFT finished it. No distortion of lower symmetry was looked for, except any that an order of spins or orbitals brings, so the crystal may be unstable against one.", "The values with spin–orbit coupling rest on a further run, with no atom moved. All the others leave it out. In our tests on four compounds of Pb, formation energies lay 0.12 eV per atom below measured enthalpies on average without the coupling, and 0.03 below with it.", "The hull is built from a list of measured and predicted phases of these elements, in the same method. Most of those were relaxed by a learned potential and then loosely by DFT, which in a few left the potential's cell as it was.", "In our tests the cohesive energies of 22 transition metals missed by 0.4 eV per atom on average, and a compound carries its elements' errors in proportion.", "Without spin–orbit coupling, which lowers free atoms of Tl, Pb, Bi and Po, the cohesive energy is too high.", "The states at the Fermi level are averaged over about 0.1 eV.", "A label such as Bi1 counts that element's sites, in the structure's order.", "Our list of phases has no other structure of this formula, so none was compared."], "structure": {"cell": {"a": 13.122, "b": 4.141, "c": 7.102, "beta": 122.08}, "sites": [["Ni", "2a", 0, 0, 0], ["Pd", "4i", 0.2529, 0, 0.2642], ["Bi", "4i", 0.1137, 0, 0.4515], ["Bi", "4i", 0.3814, 0, 0.0459]], "relaxed_in": "r²SCAN", "before_relaxation": {"source": "a calculated one from the Alexandria database", "space_group": "C2/m", "cell": {"a": 13.214, "b": 4.19, "c": 7.178, "beta": 122.34}, "sites": [["Ni", "2a", 0, 0, 0], ["Pd", "4i", 0.2511, 0, 0.2616], ["Bi", "4i", 0.1142, 0, 0.4539], ["Bi", "4i", 0.3818, 0, 0.0489]]}}, "values": {"formation_energy_eV_per_atom": -0.153, "energy_above_hull_meV_per_atom": 31, "cohesive_energy_eV_per_atom": 3.29, "band_gap_eV": 0.0, "states_at_fermi_level_per_eV_per_atom": 0.47, "unenhanced_sommerfeld_coefficient_mJ_per_K2_per_mol_of_atoms": 1.11, "density_g_per_cm3": 11.25, "volume_Å3_per_atom": 23.36, "magnetic_order": "none", "formation_energy_with_spin_orbit_eV_per_atom": -0.1, "band_gap_with_spin_orbit_eV": 0.0, "states_at_fermi_level_with_spin_orbit_per_eV_per_atom": 0.5, "dimensions_of_bonding": 3, "is_polar": false, "nearest_neighbours_Å": {"Ni–Bi": 2.71, "Pd–Bi": 2.77}, "neighbours": {"Ni": "6 Bi (4 at 2.71 and 2 at 2.73 Å) and 2 Pd at 2.81 Å", "Pd": "6 Bi (3 at 2.77, 1 at 2.83 and 2 at 2.85 Å) and 1 Ni at 2.81 Å", "Bi1": "1 Ni at 2.73 Å, 3 Pd at 2.77 Å and 1 Bi at 3.40 Å", "Bi2": "2 Ni at 2.71 Å and 3 Pd (1 at 2.83 and 2 at 2.85 Å)"}, "shortest_distances_of_other_pairs_Å": {"Pd–Pd": 3.97}, "lowest_mixture_of_other_formulas": [{"formula": "PdBi2", "space_group": "Fm-3m", "share_of_atoms": 0.857, "formation_energy_eV_per_atom": -0.214, "structure_is_from": "Alexandria"}, {"formula": "Ni", "share_of_atoms": 0.143}], "energy_above_that_mixture_meV_per_atom": 31}, "notes_on_the_results": {"notes": ["The formation energy is relative to ferromagnetic fcc Ni, fcc Pd (ferromagnetic in r²SCAN, unlike the real metal; the moments lower that metal by about 10 meV per Pd atom) and rhombohedral Bi.", "The PdBi₂ in the mixture lies 18 meV per atom below a measured form, which is in space group C2/m (COD 9012855).", "No lower state came from starting with parallel or opposed spins."]}, "run_times": {"relaxation_and_ground_state": ["The learned potential PET-OMat, first guess at the structure, which DFT may not use (7 atoms): 11 s on 4 vCPUs (AMD EPYC).", "r²SCAN single point, 9 runs (7 atoms): from 19 s (225 k-points, light settings) to 42 s (225 k-points, spin-polarised, light settings) on 4 vCPUs (Intel Xeon), summing to 4.5 min.", "r²SCAN single point, 6 runs: from 13 s (7 atoms, 540 k-points) to 43 s (14 atoms, 144 k-points, spin-polarised, light settings) on 16 vCPUs (Intel Xeon), summing to 2.5 min.", "r²SCAN relaxation, 2 runs (7 atoms): 24 s (240 k-points, 6 steps) and 24 s (540 k-points, 5 steps) on 16 vCPUs (Intel Xeon).", "r²SCAN single point with band energies (7 atoms, 288 k-points, bands at 372 k-points): 26 s on 16 vCPUs (Intel Xeon).", "r²SCAN single point with density of states (7 atoms, 135 k-points, 1,080-point k-mesh for the density of states): 15 s on 16 vCPUs (Intel Xeon).", "r²SCAN+SOC single point with density of states (7 atoms, 135 k-points, 1,080-point k-mesh for the density of states): 60 s on 16 vCPUs (Intel Xeon).", "Together these used 99 vCPU-minutes."]}}